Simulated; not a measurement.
{"formula": "Cu2O", "space_group": "Pn-3m", "property": "barrier to an ion's migration", "of": {"ion": "Cu", "charge": 1, "mechanism": "vacancy", "path": "the easiest"}, "method": {"name": "r²SCAN in a supercell, on paths from nudged elastic bands in the learned potential PET-MAD", "program": "The DFT code, with UPET 0.3.1 and ASE 3.30 for the paths", "known_error": "For vacancies of singly charged cations in eleven crystals in our tests, plain r²SCAN missed measured barriers by 0.1 eV on average, and at worst by 0.3 eV."}, "notes": ["The barrier is the least energy, above the lowest form of one isolated vacancy, at which the hops that were found join into an endless path. The energy to make the vacancy, its binding to other defects, and zero-point motion are left out.", "The supercell has 48 atoms and repeats every 8.5 Å, with the crystal's lattice held. The vacancy is made by removing Cu⁺, against a uniform background charge, so no polaron goes with it.", "The potential's own values, the neighbours at the saddle and the size corrections come from structures that the learned potential PET-MAD relaxed and DFT didn't. The potential was trained on r²SCAN, and has no notion of charge.", "Each energy has its own size correction, for the strain between the defect and its periodic copies, which the potential finds in a cell of 192 atoms.", "Fixed settings of the search for hops, unless a run says otherwise: BFGS relaxes the defect's forms to 0.015 eV/Å or for 150 steps, whichever comes first. A band starts with 5 to 9 images between its ends, and has springs of 1 eV/Å² and the improved tangent. FIRE moves it to 0.3 eV/Å or for 25 steps, and then, with its top image climbing and looser limits for the others, to 0.04 eV/Å or for 80 steps. A band that passes a resting place is split there. A top image that hasn't settled is then moved on its own, by BFGS. A hop is given up if its ends relax to other places, if over 0.12 eV/Å is left on its top image, or if an atom jumps over 2.2 Å between images. In a larger cell BFGS relaxes each form and saddle to 0.01 eV/Å or for 110 steps, with a saddle kept from moving along its band. Any band still running 120 minutes into the search is stopped, and so is any relaxation at 180 minutes.", "Fixed settings of DFT's correction of a hop: it takes up to 10 quasi-Newton steps, which start from the potential's force constants and move no atom over 0.2 Å. They end once the next is predicted to change the energy by under 0.02 eV, or 0.06 after the last that is allowed, and that change is added. A saddle whose first forces reach 0.15 eV/Å (rms) is also tested by a step off it.", "The remaining notes are on the crystal's structure and ground state.", "r²SCAN binds monovalent Cu in oxides too weakly against divalent Cu and the metal, by about 0.1 eV for each Cu atom in our test against measurement. So it makes Cu₂O unstable against CuO and Cu, though the real one is stable.", "r²SCAN puts Cu's and Ag's filled d levels too high, so such a compound's gap is typically 0.8 to 1.5 eV too narrow, and can close."], "caution": "Some of these results are doubtful; see the notes after them.", "structure": {"origin_choice": 2, "cell": {"a": 4.246}, "sites": [["Cu", "4b", 0, 0, 0], ["O", "2a", 0.25, 0.25, 0.25]], "relaxed_in": "r²SCAN", "starting_structure": "a measured one from the Crystallography Open Database"}, "values": {"barrier_eV": 0.36, "path_crosses_the_crystal": "in all three directions", "hops_calculated_in_DFT": [{"between": "two Cu sites", "length_Å": 3.0, "direction": "along ⟨110⟩", "saddle_above_the_lowest_form_eV": 0.36}], "neighbours_of_the_moving_ion": {"at_the_limiting_saddle": "2 O at 1.98 Å, 2 more O at 2.51 Å and 4 Cu at 2.66 to 2.73 Å", "nearest_other_atom_there": "Cu at 3.16 Å", "nearest_O_there_had_they_not_moved": "2.12 Å", "nearest_O_when_it_is_on_its_lattice_site": "2 at 1.84 Å"}, "size_correction_in_the_barrier_eV": -0.03, "by_the_learned_potential_alone": {"barrier_eV": 0.36, "energies_along_the_limiting_hop_without_size_correction_eV": [0.0, 0.04, 0.23, 0.4, 0.37, 0.4, 0.25, 0.05, 0.01], "limiting_hop_bows_by_Å": 0.0}}, "ground_state": {"method": "r²SCAN", "program": "dft", "energy_above_hull_meV_per_atom": 27, "magnetic_order": "none"}, "notes_on_the_results": {"notes": ["For the vacancy and the saddle, DFT's energy is that of a structure which the potential relaxed and DFT didn't, since DFT's forces on it were already small.", "On the potential's vacancy and saddle, r²SCAN found forces of 0.04 eV/Å (rms), so small that the energy to be gained by relaxing was only estimated.", "In the supercell the potential has 0.40 eV for the saddle that limits its own easiest path, and on the same structures, with no atom moved, a second potential, PET-OMat, has 0.24 eV.", "The search follows a limited number of forms and hops, and can miss a lower path. Of 3 candidate hops, 1 was followed to a saddle."]}, "run_times": {"this_property": ["The learned potential PET-MAD, relaxations and nudged elastic bands for a vacancy's hops (47 atoms, at least 1 path, minima and saddles relaxed again with 191 atoms): 91 s on 16 vCPUs (AMD EPYC).", "The learned potential PET-MAD, finite-difference Hessian to precondition DFT's steps, 2 runs (47 atoms): 37 to 39 s each on 4 vCPUs (AMD EPYC).", "r²SCAN single point, 2 runs (47 atoms, 2×2×2 k-mesh, charged cell): 31 to 39 s each on 4 vCPUs (AMD EPYC).", "Together these used 34 vCPU-minutes."]}}